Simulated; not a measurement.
{"material": "amorphous SiO₂/largely crystalline HfO₂ with an oxide layer of 50% Ga and 50% Ti", "family": "dipole layers between amorphous silica and largely crystalline hafnia", "design": {"dopant": "Ga", "codopant": "Ti", "share": 50}, "added_cations_1e14_per_cm2": {"Ga": 3.63, "Ti": 3.63}, "method": "Learned potentials made this structure. NEP89 quenched the two films, and PET-MAD relaxed them, and then, with every mass set to 25 u, melted the middle of the stack at 5000 K, held it at 3200 K for 4.5 ps, cooled it to 1400 K in 9 ps and then to 100 K, and relaxed it. r²SCAN at 500 eV (PAW, Γ point, dipole correction) then relaxed it for up to 12 steps, towards 0.12 eV/Å. Atoms tagged 0 stayed where the potentials put them, and those tagged 2 moved as one body. The undoped stacks' and crystalline oxides' values were calculated beforehand in the DFT code, with the same PAW files. A threshold shift is the vacuum step of a blank, which is the same stack with a layer of HfO₂, less this stack's.", "check_against_measurements": "This method missed its check: for six elements, differences between mean shifts were 0.32 V off, where 0.25 was allowed and predicting no change gives 0.44. That supports a large change's direction, and not its size. The other quantities are unchecked. No measured shift was compared for Ga. Measured with Ti alone, in other stacks: about +0.25 V for 1 nm of its oxide (Maeng et al., Applied Physics Letters 96, 082905, 2010).", "limits": "There is no silicon channel, gate metal or fixed charge, and the layer was put at the interface by hand. The potentials have no explicit long-range electrostatics. PET-MAD's energies favour large dipoles more than r²SCAN's do, so it probably exaggerates differences between layers. The slab's free faces can set its gap. The melt's height is fixed by an assumed volume for each oxide, which the added thickness mostly repeats.", "note": "This is one small glass. Its step scatters from glass to glass by 0.6 to 1.2 V, depending on the layer, so only the mean of many is a prediction. A state's shares are as the DFT code divides it among the atoms, and another division would give other shares.", "zero_of_the_shifts": "The blank only adds HfO₂ to HfO₂, which should shift nothing, yet its vacuum step lies 0.26 ± 0.05 V from that of the stack with no layer, for an unknown cause. So the zero of these shifts is unsure by about that much, and those from the blank were mostly more negative than the measured ones.", "threshold_shift_of_all_cells_V": {"mean": 0.102, "standard_error": 0.063, "cells": 127, "mean_from_the_stack_with_no_layer": 0.364}, "r2SCAN": {"vacuum_step_hafnia_less_silica_eV": -1.083, "slab_gap_eV": 3.245, "highest_filled_state_shares": {"O": 0.95, "Si": 0.0, "Hf": 0.05, "Ti": 0.0, "Ga": 0.0}, "lowest_empty_state_shares": {"O": 0.24, "Si": 0.01, "Hf": 0.01, "Ti": 0.73, "Ga": 0.01}, "threshold_shift_V": -0.543, "largest_force_left_eV_per_angstrom": 0.09, "dopants": {"Ga": {"effective_coordination_number": 3.93, "oxygen_bond_angstrom": 1.839, "share_of_its_oxygens_on_Si": 0.27, "share_of_its_oxygens_on_Hf": 0.53}, "Ti": {"effective_coordination_number": 4.12, "oxygen_bond_angstrom": 1.853, "share_of_its_oxygens_on_Si": 0.29, "share_of_its_oxygens_on_Hf": 0.5}}, "Si_O_Si_bridges": 41, "oxygens_on_one_Si": 14, "O_O_bonds": 0}, "structure_from_the_learned_potentials": {"cell_angstrom": [10.5, 10.5, 29.0], "elements": "O O O Si O Si Si Si O O O O O O Si O Si Si O O O O O O Si O Si O O Si Si Si O Si O O O Si Si O O O O O O O O Si O O O Si O Si O O O O O O Si O Si O Si O Si O Si O Si O O O O O O O Hf O O O O O O Hf Hf Hf O Hf O Hf O O Hf O O O O O O O O O O Hf O O Hf O O O O Hf O Hf Hf O O O O Hf O Hf O O Hf O O O Hf Hf O O Hf Hf Hf Hf O Hf Hf O O Hf O Ti Ti Ga O O O O O Ga O O O O Ga O Ga Ti Ti O O O", "tags": "1010001111111110011110001100010101011111001110111010111000000010011100001121121121221222111112221212112112221122111122222121122111112122222122211111111111111111111111", "positions_angstrom": [[5.979, 7.072, 11.557], [4.009, 0.845, 5.843], [3.316, 3.444, 10.197], [4.506, 9.771, 5.958], [3.148, 3.468, 6.311], [2.521, 4.906, 6.907], [3.717, 4.975, 9.813], [9.096, 2.977, 9.314], [5.015, 6.272, 16.386], [10.188, 5.522, 10.818], [1.38, 4.026, 12.179], [7.227, 0.247, 14.394], [1.582, 7.67, 12.339], [8.398, 9.238, 19.097], [4.515, 10.05, 11.019], [4.399, 2.02, 8.203], [7.486, 9.611, 6.15], [4.135, 2.097, 9.812], [3.679, 8.69, 11.159], [3.529, 0.724, 10.447], [7.567, 1.125, 11.889], [7.993, 0.663, 6.008], [10.472, 0.589, 6.393], [8.596, 8.468, 5.735], [7.086, 7.572, 12.651], [7.797, 6.249, 9.875], [9.773, 7.464, 6.291], [3.448, 8.718, 5.247], [9.188, 4.302, 8.421], [2.025, 2.609, 16.354], [3.411, 1.947, 6.906], [9.056, 6.661, 10.83], [0.634, 7.739, 5.402], [10.456, 4.057, 11.494], [2.069, 1.305, 7.564], [0.721, 8.899, 15.077], [0.007, 7.204, 16.909], [6.902, 0.004, 12.861], [2.451, 7.622, 10.998], [7.829, 3.213, 10.267], [2.666, 6.396, 6.199], [0.243, 10.16, 8.788], [9.602, 8.118, 10.35], [3.547, 2.548, 13.491], [3.046, 6.124, 10.722], [9.349, 5.873, 6.218], [7.49, 9.098, 12.377], [0.894, 8.613, 16.619], [1.599, 8.03, 9.677], [8.902, 1.745, 8.287], [5.711, 9.816, 9.918], [9.834, 4.478, 6.932], [5.339, 5.092, 9.97], [6.902, 2.467, 11.311], [10.369, 2.924, 10.313], [1.863, 9.152, 7.087], [10.144, 7.732, 7.868], [6.03, 9.548, 5.377], [9.42, 3.087, 6.127], [0.948, 4.583, 7.081], [9.185, 1.55, 6.686], [3.348, 5.159, 8.264], [6.208, 6.45, 10.067], [7.209, 9.273, 7.712], [2.166, 7.961, 5.973], [9.331, 3.778, 12.643], [0.15, 8.548, 9.182], [8.438, 6.719, 12.346], [1.078, 0.036, 7.449], [4.611, 9.432, 7.556], [5.838, 8.989, 8.51], [5.655, 7.423, 8.899], [1.034, 2.895, 15.131], [5.363, 2.247, 15.135], [1.701, 4.245, 23.701], [8.707, 5.899, 19.535], [3.982, 5.071, 13.716], [4.14, 0.736, 23.75], [7.28, 5.45, 16.445], [0.506, 4.426, 19.964], [1.736, 2.499, 21.744], [6.572, 3.403, 12.636], [1.7, 0.745, 23.697], [6.952, 7.74, 23.701], [5.874, 4.164, 20.169], [5.577, 4.239, 22.227], [0.329, 4.242, 22.225], [8.246, 5.988, 23.325], [8.452, 2.831, 19.168], [6.572, 2.523, 19.2], [3.159, 3.808, 16.161], [1.601, 9.495, 19.49], [3.049, 4.201, 19.643], [4.142, 4.238, 23.751], [5.577, 0.738, 22.228], [9.39, 0.741, 23.753], [8.712, 5.573, 14.902], [1.738, 9.49, 21.743], [1.412, 2.622, 17.852], [9.393, 4.24, 23.751], [6.375, 4.206, 17.721], [0.392, 7.609, 19.962], [9.709, 2.493, 21.935], [7.428, 6.982, 17.706], [2.559, 5.94, 17.745], [8.244, 9.488, 23.326], [9.714, 9.493, 21.937], [4.46, 2.488, 21.938], [6.576, 9.504, 19.573], [3.026, 0.345, 18.955], [6.987, 5.991, 21.742], [9.712, 5.991, 21.932], [2.447, 8.71, 17.083], [4.138, 4.437, 17.857], [9.301, 4.809, 17.179], [1.979, 5.941, 19.663], [8.242, 2.49, 23.328], [4.462, 9.487, 21.935], [6.988, 9.485, 21.744], [6.952, 4.242, 23.698], [1.702, 7.739, 23.695], [2.104, 4.169, 13.961], [1.738, 5.987, 21.739], [9.327, 7.623, 18.574], [6.507, 1.184, 17.446], [4.462, 5.988, 21.935], [0.326, 0.744, 22.228], [5.866, 0.795, 20.074], [5.149, 9.238, 18.107], [4.811, 6.093, 18.841], [4.46, 0.556, 17.385], [2.282, 2.212, 19.583], [9.394, 7.738, 23.747], [2.85, 1.211, 16.123], [0.329, 7.739, 22.223], [5.58, 7.737, 22.228], [2.993, 5.987, 23.323], [2.992, 2.49, 23.326], [4.142, 7.737, 23.751], [6.675, 5.93, 19.615], [2.994, 9.487, 23.325], [6.986, 2.488, 21.745], [6.949, 0.739, 23.698], [3.958, 7.581, 17.767], [4.731, 10.239, 15.566], [4.824, 6.544, 14.561], [5.096, 3.5, 13.862], [2.03, 8.553, 13.848], [0.821, 0.786, 20.128], [6.009, 7.736, 20.199], [6.42, 7.382, 14.095], [8.154, 2.869, 15.187], [1.21, 5.702, 14.774], [6.99, 1.509, 15.665], [2.651, 10.268, 13.562], [2.929, 7.851, 19.578], [3.538, 7.693, 14.523], [5.242, 0.002, 12.482], [9.51, 4.252, 18.937], [0.222, 9.384, 17.915], [10.334, 5.623, 15.859], [8.089, 4.088, 13.92], [3.802, 0.748, 14.396], [5.542, 2.188, 10.564], [6.319, 4.788, 14.713], [4.312, 2.437, 18.383]]}, "structure_after_r2SCAN": {"cell_angstrom": [10.5, 10.5, 29.0], "elements": "O O O Si O Si Si Si O O O O O O Si O Si Si O O O O O O Si O Si O O Si Si Si O Si O O O Si Si O O O O O O O O Si O O O Si O Si O O O O O O Si O Si O Si O Si O Si O Si O O O O O O O Hf O O O O O O Hf Hf Hf O Hf O Hf O O Hf O O O O O O O O O O Hf O O Hf O O O O Hf O Hf Hf O O O O Hf O Hf O O Hf O O O Hf Hf O O Hf Hf Hf Hf O Hf Hf O O Hf O Ti Ti Ga O O O O O Ga O O O O Ga O Ga Ti Ti O O O", "tags": "1010001111111110011110001100010101011111001110111010111000000010011100001121121121221222111112221212112112221122111122222121122111112122222122211111111111111111111111", "positions_angstrom": [[5.986, 7.02, 11.546], [4.009, 0.845, 5.843], [3.332, 3.44, 10.201], [4.506, 9.771, 5.958], [3.148, 3.468, 6.311], [2.521, 4.906, 6.907], [3.737, 4.967, 9.805], [9.106, 2.977, 9.311], [5.102, 6.22, 16.382], [10.214, 5.518, 10.804], [1.411, 4.017, 12.174], [7.274, 0.191, 14.346], [1.599, 7.642, 12.326], [8.465, 9.116, 19.128], [4.521, 10.041, 11.009], [4.399, 2.02, 8.203], [7.486, 9.611, 6.15], [4.141, 2.09, 9.81], [3.691, 8.681, 11.152], [3.532, 0.717, 10.444], [7.585, 1.09, 11.845], [7.993, 0.663, 6.008], [10.472, 0.589, 6.393], [8.596, 8.468, 5.735], [7.092, 7.53, 12.633], [7.817, 6.25, 9.858], [9.773, 7.464, 6.291], [3.448, 8.718, 5.247], [9.188, 4.302, 8.421], [2.079, 2.519, 16.362], [3.411, 1.947, 6.906], [9.074, 6.652, 10.821], [0.634, 7.739, 5.402], [10.488, 4.055, 11.482], [2.069, 1.305, 7.564], [0.76, 8.843, 15.097], [0.061, 7.109, 16.91], [6.923, -0.034, 12.817], [2.465, 7.611, 10.984], [7.84, 3.211, 10.264], [2.666, 6.396, 6.199], [0.243, 10.16, 8.788], [9.617, 8.112, 10.352], [3.571, 2.475, 13.515], [3.074, 6.119, 10.712], [9.349, 5.873, 6.218], [7.484, 9.052, 12.33], [0.941, 8.522, 16.632], [1.61, 8.023, 9.666], [8.902, 1.745, 8.287], [5.718, 9.818, 9.91], [9.834, 4.478, 6.932], [5.362, 5.072, 9.932], [6.917, 2.44, 11.292], [10.386, 2.925, 10.301], [1.863, 9.152, 7.087], [10.144, 7.732, 7.868], [6.03, 9.548, 5.377], [9.42, 3.087, 6.127], [0.948, 4.583, 7.081], [9.185, 1.55, 6.686], [3.348, 5.159, 8.264], [6.224, 6.433, 10.045], [7.209, 9.273, 7.712], [2.166, 7.961, 5.973], [9.366, 3.77, 12.634], [0.158, 8.548, 9.182], [8.452, 6.689, 12.336], [1.078, 0.036, 7.449], [4.611, 9.432, 7.556], [5.838, 8.989, 8.51], [5.655, 7.423, 8.899], [1.079, 2.805, 15.146], [5.426, 2.159, 15.106], [1.798, 4.115, 23.716], [8.783, 5.786, 19.55], [3.993, 4.993, 13.742], [4.237, 0.606, 23.766], [7.299, 5.364, 16.447], [0.58, 4.3, 19.969], [1.834, 2.368, 21.759], [6.595, 3.364, 12.624], [1.797, 0.615, 23.712], [7.05, 7.609, 23.717], [5.96, 4.039, 20.177], [5.675, 4.109, 22.243], [0.427, 4.112, 22.241], [8.343, 5.858, 23.341], [8.518, 2.74, 19.155], [6.648, 2.404, 19.191], [3.214, 3.715, 16.171], [1.67, 9.376, 19.494], [3.12, 4.08, 19.658], [4.24, 4.108, 23.767], [5.675, 0.607, 22.244], [9.488, 0.611, 23.768], [8.719, 5.522, 14.903], [1.836, 9.36, 21.758], [1.479, 2.524, 17.866], [9.491, 4.11, 23.766], [6.421, 4.107, 17.722], [0.466, 7.489, 19.964], [9.806, 2.363, 21.951], [7.492, 6.874, 17.731], [2.632, 5.827, 17.762], [8.341, 9.358, 23.342], [9.811, 9.363, 21.953], [4.558, 2.358, 21.953], [6.643, 9.371, 19.59], [3.087, 0.232, 18.956], [7.085, 5.86, 21.757], [9.809, 5.86, 21.947], [2.492, 8.589, 17.111], [4.196, 4.32, 17.879], [9.343, 4.714, 17.173], [2.055, 5.828, 19.678], [8.34, 2.36, 23.343], [4.56, 9.357, 21.95], [7.086, 9.354, 21.76], [7.05, 4.112, 23.713], [1.799, 7.608, 23.71], [2.12, 4.092, 13.971], [1.836, 5.856, 21.754], [9.384, 7.513, 18.58], [6.571, 1.096, 17.414], [4.56, 5.858, 21.95], [0.424, 0.613, 22.243], [5.96, 0.673, 20.077], [5.222, 9.132, 18.107], [4.879, 5.979, 18.847], [4.531, 0.449, 17.385], [2.346, 2.094, 19.59], [9.491, 7.608, 23.763], [2.913, 1.126, 16.137], [0.427, 7.609, 22.238], [5.678, 7.607, 22.243], [3.091, 5.857, 23.339], [3.09, 2.359, 23.342], [4.24, 7.607, 23.767], [6.746, 5.809, 19.628], [3.091, 9.356, 23.341], [7.083, 2.358, 21.76], [7.047, 0.608, 23.713], [4.028, 7.477, 17.783], [4.793, 10.161, 15.558], [4.849, 6.476, 14.565], [5.122, 3.435, 13.868], [2.05, 8.488, 13.852], [0.9, 0.659, 20.142], [6.079, 7.61, 20.215], [6.43, 7.334, 14.078], [8.184, 2.814, 15.162], [1.219, 5.63, 14.758], [7.053, 1.422, 15.642], [2.691, 10.194, 13.568], [3.011, 7.737, 19.596], [3.544, 7.607, 14.542], [5.26, -0.016, 12.463], [9.584, 4.152, 18.928], [0.273, 9.288, 17.926], [10.346, 5.547, 15.848], [8.113, 4.04, 13.904], [3.841, 0.673, 14.402], [5.555, 2.166, 10.55], [6.338, 4.722, 14.702], [4.389, 2.322, 18.393]]}, "run_times": ["melt and quench of 2 cells with the learned potential PET-MAD, 64 runs (166 atoms): 3,446 to 5,649 s each on 4 vCPUs (AMD EPYC).", "r²SCAN relaxation, 128 runs (166 atoms): 92 to 744 s each on 16 vCPUs (AMD EPYC, Intel Xeon).", "HSE06 single point, 4 runs (166 atoms): 446 to 1,304 s each on 16 vCPUs (AMD EPYC, Intel Xeon)."]}